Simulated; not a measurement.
{"material": "amorphous SiO₂/largely crystalline HfO₂ with an oxide layer of 75% Yb and 25% Mg", "family": "dipole layers between amorphous silica and largely crystalline hafnia", "design": {"dopant": "Mg", "codopant": "Yb", "share": 75}, "added_cations_1e14_per_cm2": {"Mg": 1.81, "Yb": 5.44}, "method": "Learned potentials made this structure. NEP89 quenched the two films, and PET-MAD relaxed them, and then, with every mass set to 25 u, melted the middle of the stack at 5000 K, held it at 3200 K for 4.5 ps, cooled it to 1400 K in 9 ps and then to 100 K, and relaxed it. r²SCAN in VASP at 420 eV (PAW, Γ point, dipole correction) then relaxed it for up to 12 steps, towards 0.12 eV/Å. Atoms tagged 0 stayed where the potentials put them, and those tagged 2 moved as one body. A threshold shift is the vacuum step of a blank, which is the same stack with a layer of HfO₂, less this stack's. The learned potential is poor for open 4f shells, so it melted Lu in place of Yb, and only the DFT relaxation tells the two apart. There Yb is trivalent, with its 4f electrons held in the core, so their levels are left out of the gap. Our DFT code has no PAW file of Eu, Gd or Yb with 4f in the core, so VASP calculated these cells. The undoped ones are our DFT code's.", "check_against_measurements": "This method missed its check: for six elements, differences between mean shifts were 0.32 V off, where 0.25 was allowed and predicting no change gives 0.44. That supports a large change's direction, and not its size. The other quantities are unchecked. No measured shift was compared for Yb.", "limits": "There is no silicon channel, gate metal or fixed charge, and the layer was put at the interface by hand. The potentials have no explicit long-range electrostatics. PET-MAD's energies favour large dipoles more than r²SCAN's do, so it probably exaggerates differences between layers. The slab's free faces can set its gap. The melt's height is fixed by an assumed volume for each oxide, which the added thickness mostly repeats.", "note": "This is one small glass. Its step scatters from glass to glass by 0.6 to 1.2 V, depending on the layer, so only the mean of many is a prediction. A state's shares are of its weight inside VASP's PAW spheres, and another division would give other shares.", "zero_of_the_shifts": "The blank only adds HfO₂ to HfO₂, which should shift nothing, yet its vacuum step lies 0.26 ± 0.05 V from that of the stack with no layer, for an unknown cause. So the zero of these shifts is unsure by about that much, and those from the blank were mostly more negative than the measured ones.", "threshold_shift_of_all_cells_V": {"mean": -0.277, "standard_error": 0.067, "cells": 126, "mean_from_the_stack_with_no_layer": -0.003}, "r2SCAN": {"vacuum_step_hafnia_less_silica_eV": 0.312, "slab_gap_eV": 3.276, "highest_filled_state_shares": {"O": 0.94, "Si": 0.0, "Hf": 0.06, "Yb": 0.0, "Mg": 0.0}, "lowest_empty_state_shares": {"O": 0.48, "Si": 0.52, "Hf": 0.0, "Yb": 0.0, "Mg": 0.0}, "threshold_shift_V": -1.079, "largest_force_left_eV_per_angstrom": 0.083, "dopants": {"Mg": {"effective_coordination_number": 4.42, "oxygen_bond_angstrom": 2.063, "share_of_its_oxygens_on_Si": 0.0, "share_of_its_oxygens_on_Hf": 0.9}, "Yb": {"effective_coordination_number": 4.98, "oxygen_bond_angstrom": 2.192, "share_of_its_oxygens_on_Si": 0.33, "share_of_its_oxygens_on_Hf": 0.57}}, "Si_O_Si_bridges": 44, "oxygens_on_one_Si": 7, "O_O_bonds": 0}, "structure_from_the_learned_potentials": {"cell_angstrom": [10.5, 10.5, 29.0], "elements": "O Si Si O O Si Si O O Si O O O O O O Si Si O O O O O Si O O O O O Si O O Si Si Si O O O O O Si O Si O O Si O Si O O O O O O Si Si Si O Si O Si O O O O O Si Si Si O O O O O Hf O O O O O Hf O Hf O Hf O O O O Hf O O O O O Hf O Hf Hf O Hf O O Hf Hf O O O O Hf O O Hf O O Hf Hf O Hf Hf O Hf Hf O O O Hf O O O O Hf O Hf O O Hf Hf O O O O O O O O O Yb O O Yb O O Yb O O Yb Yb O Mg Yb O Mg", "tags": "1000100101101101111100110000111110100111001011001001100111001011001001112222122121212212112222211222212112121122122112121111112121122112221111111111111111111111111", "positions_angstrom": [[1.121, 2.833, 11.161], [0.858, 0.258, 6.649], [0.683, 7.931, 6.301], [0.767, 7.976, 7.931], [10.236, 1.708, 12.871], [5.648, 7.048, 6.555], [1.409, 3.101, 6.714], [8.09, 2.837, 13.886], [6.904, 7.275, 5.503], [3.577, 1.071, 11.098], [9.71, 9.317, 12.8], [8.52, 2.298, 8.176], [5.105, 0.604, 11.482], [1.062, 8.55, 14.644], [2.857, 6.079, 8.021], [2.628, 1.203, 12.406], [3.118, 8.77, 11.037], [6.465, 0.243, 10.618], [8.519, 8.162, 10.592], [2.972, 10.224, 10.348], [10.346, 3.455, 6.456], [1.143, 9.414, 5.767], [2.656, 6.68, 14.441], [9.163, 9.427, 11.342], [4.306, 6.373, 5.9], [8.108, 4.556, 6.955], [7.948, 8.412, 7.588], [8.141, 2.042, 5.703], [4.636, 8.317, 11.164], [7.738, 2.682, 9.586], [8.735, 5.977, 11.905], [2.197, 7.878, 9.899], [9.87, 5.835, 13.04], [8.178, 8.204, 5.967], [5.092, 6.761, 11.457], [1.36, 10.481, 8.172], [1.685, 6.778, 5.773], [3.401, 2.408, 10.16], [6.263, 9.528, 9.555], [2.41, 8.601, 12.435], [8.206, 0.493, 6.257], [6.148, 6.028, 7.704], [9.056, 2.873, 12.588], [6.993, 0.261, 7.352], [10.025, 4.19, 13.012], [1.717, 7.622, 13.521], [1.627, 2.932, 8.301], [8.802, 3.104, 6.78], [10.441, 9.636, 10.206], [5.395, 8.51, 7.285], [6.852, 3.969, 9.206], [8.546, 2.886, 11.022], [3.976, 6.007, 10.512], [9.749, 0.4, 6.771], [2.838, 5.842, 6.427], [1.999, 3.266, 9.869], [8.07, 6.642, 10.616], [6.479, 6.511, 10.696], [6.639, 9.308, 8.02], [1.596, 1.596, 6.081], [1.333, 2.183, 12.679], [2.412, 4.269, 6.141], [5.092, 6.404, 12.972], [6.619, 1.578, 9.771], [9.667, 7.594, 5.778], [8.064, 9.692, 5.262], [2.69, 6.188, 9.596], [0.899, 9.18, 9.022], [7.376, 5.182, 8.272], [8.465, 5.978, 9.183], [1.699, 2.806, 14.123], [1.813, 4.898, 9.988], [4.576, 6.544, 21.927], [4.246, 8.294, 23.738], [3.098, 10.044, 23.312], [7.055, 4.794, 23.691], [8.418, 8.227, 20.034], [9.499, 8.297, 23.735], [7.098, 10.047, 21.732], [0.723, 4.666, 20.059], [0.434, 1.294, 22.205], [6.048, 9.866, 18.007], [5.691, 4.793, 22.213], [5.647, 1.394, 16.286], [3.101, 3.044, 23.309], [1.803, 4.799, 23.688], [3.537, 2.907, 17.923], [7.104, 6.538, 21.73], [6.125, 3.388, 17.993], [7.219, 9.875, 19.638], [4.574, 3.044, 21.919], [4.572, 10.047, 21.927], [9.825, 6.548, 21.922], [1.802, 1.294, 23.678], [9.498, 4.799, 23.738], [2.194, 10.077, 19.599], [0.676, 8.268, 20.113], [8.354, 6.544, 23.315], [5.689, 1.296, 22.216], [9.496, 1.29, 23.733], [8.352, 3.045, 23.32], [3.18, 4.82, 19.63], [1.848, 3.048, 21.725], [2.089, 2.976, 19.579], [7.317, 3.266, 19.642], [7.104, 3.045, 21.734], [0.742, 1.28, 20.003], [9.824, 3.048, 21.93], [8.165, 7.113, 17.84], [8.128, 7.096, 15.853], [9.818, 10.044, 21.917], [7.057, 8.294, 23.684], [9.831, 8.347, 18.527], [1.848, 10.041, 21.724], [1.853, 6.544, 21.725], [4.609, 4.821, 18.236], [7.186, 6.572, 19.581], [4.243, 1.299, 23.737], [4.541, 8.3, 18.135], [3.1, 6.543, 23.313], [4.369, 4.599, 16.115], [10.202, 1.167, 18.056], [1.913, 6.5, 19.566], [6.745, 5.718, 15.425], [7.706, 8.952, 15.242], [0.815, 9.907, 18.116], [0.439, 4.798, 22.21], [5.866, 4.835, 20.095], [1.805, 8.296, 23.682], [3.558, 10.172, 17.978], [10.021, 1.158, 15.998], [8.352, 10.044, 23.314], [7.055, 1.298, 23.692], [4.847, 1.261, 18.174], [5.854, 8.323, 20.031], [4.245, 4.79, 23.732], [0.438, 8.298, 22.207], [5.687, 8.295, 22.213], [0.382, 6.5, 18.228], [3.152, 8.238, 19.682], [8.885, 2.373, 18.939], [6.196, 1.299, 19.876], [3.32, 1.32, 19.859], [3.036, 6.665, 17.656], [9.945, 8.173, 16.448], [9.464, 6.287, 14.523], [0.948, 2.866, 17.818], [2.565, 3.436, 16.027], [0.735, 6.618, 12.644], [8.769, 10.188, 18.4], [10.048, 3.262, 15.246], [8.71, 3.984, 16.626], [1.007, 4.771, 15.953], [9.779, 9.733, 14.907], [8.394, 4.959, 19.526], [7.898, 0.007, 11.352], [1.259, 6.859, 16.233], [6.79, 3.547, 15.871], [4.921, 8.332, 16.106], [9.948, 4.498, 18.362], [4.733, 6.501, 15.046], [5.659, 6.526, 18.16], [6.134, 9.925, 15.994]]}, "structure_after_r2SCAN": {"cell_angstrom": [10.5, 10.5, 29.0], "elements": "O Si Si O O Si Si O O Si O O O O O O Si Si O O O O O Si O O O O O Si O O Si Si Si O O O O O Si O Si O O Si O Si O O O O O O Si Si Si O Si O Si O O O O O Si Si Si O O O O O Hf O O O O O Hf O Hf O Hf O O O O Hf O O O O O Hf O Hf Hf O Hf O O Hf Hf O O O O Hf O O Hf O O Hf Hf O Hf Hf O Hf Hf O O O Hf O O O O Hf O Hf O O Hf Hf O O O O O O O O O Yb O O Yb O O Yb O O Yb Yb O Mg Yb O Mg", "tags": "1000100101101101111100110000111110100111001011001001100111001011001001112222122121212212112222211222212112121122122112121111112121122112221111111111111111111111111", "positions_angstrom": [[1.085, 2.699, 11.101], [0.858, 0.258, 6.649], [0.683, 7.931, 6.301], [0.767, 7.976, 7.931], [10.132, 1.471, 12.676], [5.648, 7.048, 6.555], [1.409, 3.101, 6.714], [7.998, 2.588, 13.771], [6.904, 7.275, 5.503], [3.529, 0.914, 11.019], [9.688, 9.165, 12.754], [8.52, 2.298, 8.176], [5.06, 0.512, 11.439], [0.992, 8.241, 14.589], [2.857, 6.079, 8.021], [2.531, 0.975, 12.285], [3.104, 8.608, 11.038], [6.444, 0.204, 10.607], [8.548, 8.114, 10.531], [2.965, 10.037, 10.27], [10.346, 3.455, 6.456], [1.143, 9.414, 5.767], [2.584, 6.348, 14.275], [9.155, 9.376, 11.312], [4.306, 6.373, 5.9], [8.108, 4.556, 6.955], [7.948, 8.412, 7.588], [8.141, 2.042, 5.703], [4.63, 8.193, 11.18], [7.692, 2.648, 9.556], [8.708, 5.827, 11.805], [2.183, 7.713, 9.928], [9.836, 5.61, 12.935], [8.178, 8.204, 5.967], [5.129, 6.636, 11.394], [1.36, 10.481, 8.172], [1.685, 6.778, 5.773], [3.376, 2.272, 10.117], [6.247, 9.492, 9.546], [2.376, 8.432, 12.424], [8.206, 0.493, 6.257], [6.148, 6.028, 7.704], [8.986, 2.676, 12.503], [6.993, 0.261, 7.352], [9.962, 3.968, 12.932], [1.667, 7.376, 13.435], [1.627, 2.932, 8.301], [8.802, 3.104, 6.78], [10.434, 9.64, 10.192], [5.395, 8.51, 7.285], [6.852, 3.969, 9.206], [8.522, 2.801, 10.945], [4.046, 5.882, 10.421], [9.749, 0.4, 6.771], [2.838, 5.842, 6.427], [2.0, 3.179, 9.868], [8.098, 6.597, 10.558], [6.507, 6.5, 10.59], [6.639, 9.308, 8.02], [1.596, 1.596, 6.081], [1.224, 1.931, 12.566], [2.412, 4.269, 6.141], [5.144, 6.18, 12.881], [6.576, 1.538, 9.745], [9.667, 7.594, 5.778], [8.064, 9.692, 5.262], [2.705, 6.094, 9.601], [0.899, 9.18, 9.022], [7.376, 5.182, 8.272], [8.515, 5.958, 9.119], [1.558, 2.47, 14.036], [1.845, 4.803, 10.01], [4.377, 6.126, 21.691], [4.047, 7.875, 23.502], [2.898, 9.626, 23.076], [6.856, 4.376, 23.456], [8.223, 7.819, 19.832], [9.3, 7.879, 23.499], [6.898, 9.629, 21.496], [0.536, 4.246, 19.837], [0.235, 0.876, 21.97], [5.878, 9.476, 17.812], [5.491, 4.375, 21.978], [5.402, 0.992, 16.097], [2.901, 2.626, 23.074], [1.604, 4.381, 23.452], [3.382, 2.525, 17.765], [6.904, 6.12, 21.494], [5.968, 2.979, 17.789], [7.042, 9.47, 19.43], [4.374, 2.626, 21.683], [4.373, 9.629, 21.692], [9.626, 6.13, 21.686], [1.602, 0.876, 23.442], [9.299, 4.381, 23.502], [2.018, 9.66, 19.389], [0.504, 7.867, 19.899], [8.154, 6.126, 23.079], [5.489, 0.878, 21.981], [9.297, 0.872, 23.498], [8.153, 2.627, 23.084], [2.985, 4.414, 19.429], [1.649, 2.63, 21.49], [1.906, 2.576, 19.373], [7.134, 2.851, 19.437], [6.905, 2.627, 21.498], [0.562, 0.873, 19.786], [9.625, 2.63, 21.694], [7.998, 6.717, 17.656], [7.998, 6.77, 15.687], [9.619, 9.626, 21.681], [6.858, 7.876, 23.448], [9.652, 7.95, 18.359], [1.649, 9.623, 21.489], [1.653, 6.126, 21.49], [4.458, 4.41, 18.089], [7.009, 6.166, 19.368], [4.044, 0.881, 23.502], [4.386, 7.897, 17.963], [2.901, 6.125, 23.077], [4.309, 4.18, 15.921], [10.026, 0.766, 17.917], [1.749, 6.093, 19.364], [6.664, 5.364, 15.226], [7.577, 8.617, 15.08], [0.643, 9.508, 17.91], [0.24, 4.38, 21.975], [5.664, 4.417, 19.871], [1.606, 7.878, 23.446], [3.393, 9.747, 17.794], [9.838, 0.809, 15.863], [8.152, 9.625, 23.078], [6.855, 0.88, 23.457], [4.662, 0.841, 17.983], [5.67, 7.913, 19.798], [4.046, 4.372, 23.497], [0.239, 7.88, 21.971], [5.487, 7.877, 21.978], [0.216, 6.107, 18.044], [2.972, 7.823, 19.469], [8.687, 1.933, 18.774], [6.002, 0.889, 19.663], [3.124, 0.908, 19.633], [2.889, 6.241, 17.462], [9.784, 7.785, 16.307], [9.412, 6.044, 14.41], [0.763, 2.459, 17.603], [2.481, 3.079, 15.876], [0.676, 6.423, 12.506], [8.607, 9.78, 18.222], [9.94, 2.904, 15.208], [8.551, 3.641, 16.504], [0.913, 4.411, 15.792], [9.674, 9.386, 14.868], [8.188, 4.55, 19.34], [7.877, -0.052, 11.333], [1.114, 6.474, 16.078], [6.631, 3.24, 15.713], [4.788, 7.952, 15.94], [9.764, 4.147, 18.21], [4.641, 6.124, 14.933], [5.493, 6.113, 17.939], [5.967, 9.556, 15.811]]}, "run_times": ["melt and quench of 2 cells with the learned potential PET-MAD, 64 runs (163 atoms): 2,110 to 5,695 s each on 4 vCPUs (AMD EPYC, Intel Xeon).", "r²SCAN relaxation in VASP, 128 runs (163 atoms): 940 to 15,876 s each on 16 vCPUs (AMD EPYC, Intel Xeon).", "HSE06 single point in VASP, 4 runs (163 atoms): 1,570 to 2,206 s each on 16 vCPUs (AMD EPYC)."]}